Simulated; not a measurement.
{"formula": "Ni5Cu3", "space_group": "R-3m", "property": "relaxed structure and formation energy", "method": {"name": "r²SCAN", "program": "dft", "known_error": "On magnetic metals in our tests, it missed measured formation enthalpies by 0.08 eV per atom and volumes by 2% on average. Its competing phases and elements may have used any of our builds. Put on one zero, their energies agreed within 0.13 meV per atom in nine of ten, but about one magnetic run in fifty ended in another state."}, "notes": ["A learned potential took the relaxation's first steps, and DFT finished it. No distortion of lower symmetry was looked for, except any that an order of spins or orbitals brings, so the crystal may be unstable against one.", "The hull is built from a list of measured and predicted phases of these elements, in the same method. Most of those were relaxed by a learned potential and then loosely by DFT, which in a few left the potential's cell as it was.", "In our tests the cohesive energies of 22 transition metals missed by 0.4 eV per atom on average, and a compound carries its elements' errors in proportion.", "The states at the Fermi level are averaged over about 0.1 eV.", "A label such as Ni1 counts that element's sites, in the structure's order.", "The formation energy is relative to ferromagnetic fcc Ni and fcc Cu.", "Our list of phases has no other structure of this formula, so none was compared.", "r²SCAN can give a metal moments that are too large, or that the real one lacks, and can choose the wrong order."], "structure": {"cell": {"a": 4.952, "c": 12.193}, "sites": [["Ni", "3a", 0, 0, 0], ["Ni", "3b", 0, 0, 0.5], ["Ni", "9d", 0.5, 0, 0.5], ["Cu", "9e", 0.5, 0, 0]], "relaxed_in": "r²SCAN", "before_relaxation": {"source": "a calculated one from the Alexandria database", "space_group": "R-3m", "cell": {"a": 5.02, "c": 12.341}, "sites": [["Ni", "3a", 0, 0, 0], ["Ni", "3b", 0, 0, 0.5], ["Ni", "9d", 0.5, 0, 0.5], ["Cu", "9e", 0.5, 0, 0]]}}, "values": {"formation_energy_eV_per_atom": 0.049, "energy_above_hull_meV_per_atom": 49, "cohesive_energy_eV_per_atom": 4.32, "band_gap_eV": 0.0, "states_at_fermi_level_per_eV_per_atom": 0.9, "unenhanced_sommerfeld_coefficient_mJ_per_K2_per_mol_of_atoms": 2.11, "density_g_per_cm3": 9.31, "volume_Å3_per_atom": 10.79, "magnetic_order": "ferromagnetic", "kind_of_order_is_decided_in_this_method": true, "net_moment_μB_per_formula_unit": 2.68, "dimensions_of_bonding": 3, "is_polar": false, "nearest_neighbours_Å": {"Cu–Cu": 2.48, "Ni–Cu": 2.48, "Ni–Ni": 2.48}, "neighbours": {"Ni1": "6 Cu at 2.48 Å and 6 Ni at 2.48 Å [cuboctahedron]", "Ni2": "6 Ni at 2.48 Å and 6 Cu at 2.48 Å [cuboctahedron]", "Ni3": "8 Ni at 2.48 Å and 4 Cu at 2.48 Å [cuboctahedron]", "Cu": "4 Cu at 2.48 Å and 8 Ni at 2.48 Å [cuboctahedron]"}, "lowest_mixture_of_other_formulas": [{"formula": "Ni", "share_of_atoms": 0.625}, {"formula": "Cu", "share_of_atoms": 0.375}], "energy_above_that_mixture_meV_per_atom": 49}, "notes_on_the_results": {"notes": ["The relaxed crystal is itself among the listed phases, one from Alexandria."]}, "run_times": {"relaxation_and_ground_state": ["The learned potential PET-OMat, first guess at the structure, which DFT may not use (8 atoms): 12 s on 4 vCPUs (AMD EPYC).", "r²SCAN single point, 6 runs (8 atoms): from 6 s (5×5×5 k-mesh, spin-polarised) to 15 s (1,024 k-points, spin-polarised) on 4 vCPUs, summing to 61 s.", "r²SCAN relaxation (8 atoms, 432 k-points, spin-polarised, 5 steps): 16 s on 4 vCPUs (AMD EPYC 9R45).", "r²SCAN single point, 7 runs (spin-polarised, light settings): from 22 s (8 atoms, 7×7×7 k-mesh) to 9.4 min (16 atoms, 216 k-points) on 4 vCPUs, summing to 15 min.", "r²SCAN single point (8 atoms, 7×7×7 k-mesh, spin-polarised, light settings): 44 s on 16 vCPUs (AMD EPYC).", "r²SCAN single point, with its SCF unconverged (8 atoms, 7×7×7 k-mesh, spin-polarised, light settings): 2.2 min on 4 vCPUs (AMD EPYC 9R45).", "r²SCAN single point (16 atoms, 256 k-points, spin-polarised, light settings): 46 s on 16 vCPUs (AMD EPYC).", "r²SCAN single point (8 atoms, 8×8×8 k-mesh, spin-polarised, light settings): 13 s on 4 vCPUs (AMD EPYC).", "r²SCAN single point (16 atoms, 512 k-points, spin-polarised): 5 s on one H100 GPU.", "r²SCAN relaxation (16 atoms, 512 k-points, spin-polarised, 4 steps): 5 s on one H100 GPU.", "r²SCAN single point with band energies (8 atoms, 1,024 k-points, bands at 247 k-points, spin-polarised): 58 s on 4 vCPUs (Intel Xeon Platinum 8488C).", "Together these used 1.7 vCPU-hours and 10 s of an H100."]}}